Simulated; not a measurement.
{"material": "amorphous SiO₂/largely crystalline HfO₂ with an oxide layer of 75% Zr and 25% Ge", "family": "dipole layers between amorphous silica and largely crystalline hafnia", "design": {"dopant": "Zr", "codopant": "Ge", "share": 25}, "added_cations_1e14_per_cm2": {"Ge": 1.81, "Zr": 5.44}, "method": "Learned potentials made this structure. NEP89 quenched the two films, and PET-MAD relaxed them, and then, with every mass set to 25 u, melted the middle of the stack at 5000 K, held it at 3200 K for 4.5 ps, cooled it to 1400 K in 9 ps and then to 100 K, and relaxed it. r²SCAN at 500 eV (PAW, Γ point, dipole correction) then relaxed it for up to 12 steps, towards 0.12 eV/Å. Atoms tagged 0 stayed where the potentials put them, and those tagged 2 moved as one body. The undoped stacks' and crystalline oxides' values were calculated beforehand in the DFT code, with the same PAW files. A threshold shift is the vacuum step of a blank, which is the same stack with a layer of HfO₂, less this stack's.", "check_against_measurements": "This method missed its check: for six elements, differences between mean shifts were 0.32 V off, where 0.25 was allowed and predicting no change gives 0.44. That supports a large change's direction, and not its size. The other quantities are unchecked. No measured shift was compared for Ge. No measured shift was compared for Zr.", "limits": "There is no silicon channel, gate metal or fixed charge, and the layer was put at the interface by hand. The potentials have no explicit long-range electrostatics. PET-MAD's energies favour large dipoles more than r²SCAN's do, so it probably exaggerates differences between layers. The slab's free faces can set its gap. The melt's height is fixed by an assumed volume for each oxide, which the added thickness mostly repeats.", "note": "This is one small glass. Its step scatters from glass to glass by 0.6 to 1.2 V, depending on the layer, so only the mean of many is a prediction. A state's shares are as the DFT code divides it among the atoms, and another division would give other shares.", "zero_of_the_shifts": "The blank only adds HfO₂ to HfO₂, which should shift nothing, yet its vacuum step lies 0.26 ± 0.05 V from that of the stack with no layer, for an unknown cause. So the zero of these shifts is unsure by about that much, and those from the blank were mostly more negative than the measured ones. This layer's mean shift is negative from the blank and positive from the stack with no layer, so the calculation doesn't show which way it moves a threshold.", "threshold_shift_of_all_cells_V": {"mean": -0.097, "standard_error": 0.07, "cells": 127, "mean_from_the_stack_with_no_layer": 0.168}, "r2SCAN": {"vacuum_step_hafnia_less_silica_eV": 0.065, "slab_gap_eV": 1.546, "highest_filled_state_shares": {"O": 0.95, "Si": 0.01, "Hf": 0.05, "Zr": 0.0, "Ge": 0.0}, "lowest_empty_state_shares": {"O": 0.44, "Si": 0.55, "Hf": 0.0, "Zr": 0.0, "Ge": 0.0}, "threshold_shift_V": -1.092, "largest_force_left_eV_per_angstrom": 0.082, "dopants": {"Ge": {"effective_coordination_number": 3.97, "oxygen_bond_angstrom": 1.757, "share_of_its_oxygens_on_Si": 0.38, "share_of_its_oxygens_on_Hf": 0.38}, "Zr": {"effective_coordination_number": 4.63, "oxygen_bond_angstrom": 2.044, "share_of_its_oxygens_on_Si": 0.58, "share_of_its_oxygens_on_Hf": 0.42}}, "Si_O_Si_bridges": 37, "oxygens_on_one_Si": 21, "O_O_bonds": 0}, "structure_from_the_learned_potentials": {"cell_angstrom": [10.5, 10.5, 29.0], "elements": "O Si O Si O O O O O O Si O Si O O O O Si O Si O O O Si O O Si O O O O Si Si Si O O Si O Si O O O O O O O Si Si Si O Si O Si Si O Si O O O O Si O Si Si O O O O O O Si O O Hf O O O O O O O Hf O O Hf O O Hf Hf Hf Hf O O O O O Hf O O O O O Hf O Hf Hf Hf O Hf O Hf Hf O O O Hf O Hf Hf O O O O Hf O O O O O O Hf O O Hf O O Hf O O Hf Hf O O O O O O Zr O Zr Zr O Ge O O Zr Zr O O O O O O Zr O O Ge O", "tags": "100011000101101101011011100110011111000111001110001001111000010000000100112112122211122211122211212112212121122112112112212212222112221121122211111111111111111111111111", "positions_angstrom": [[1.196, 3.046, 10.21], [8.499, 0.38, 6.353], [6.005, 5.307, 7.946], [9.253, 5.872, 6.888], [5.38, 4.103, 10.31], [8.202, 2.868, 11.126], [2.183, 1.842, 8.134], [8.112, 10.235, 7.797], [0.698, 2.908, 6.214], [6.169, 9.041, 9.318], [9.8, 2.844, 7.061], [9.801, 5.71, 10.326], [0.983, 1.749, 9.245], [5.594, 0.103, 7.327], [3.133, 2.59, 11.999], [4.237, 9.238, 16.485], [1.512, 9.627, 7.803], [6.321, 8.029, 10.609], [10.091, 1.973, 8.397], [9.287, 7.14, 9.766], [3.071, 4.996, 10.944], [7.318, 10.379, 5.341], [6.842, 1.116, 9.578], [2.131, 3.693, 11.434], [5.814, 1.681, 11.894], [7.854, 5.862, 6.056], [1.434, 7.113, 6.039], [2.223, 5.175, 15.192], [2.498, 8.559, 9.776], [1.994, 0.681, 5.774], [9.397, 4.352, 7.427], [3.307, 5.68, 16.311], [1.146, 9.28, 10.44], [1.563, 9.734, 13.502], [8.67, 5.469, 12.937], [5.226, 6.745, 10.543], [5.011, 2.874, 6.138], [5.503, 6.865, 5.838], [4.252, 7.87, 5.846], [7.832, 7.426, 10.433], [2.825, 5.622, 17.897], [0.92, 0.355, 10.035], [9.069, 6.907, 8.152], [4.816, 9.271, 5.13], [10.342, 8.359, 10.068], [9.83, 6.433, 15.089], [5.14, 7.943, 16.726], [2.5, 8.381, 8.195], [2.096, 2.129, 6.53], [8.59, 2.023, 6.331], [4.629, 5.394, 11.218], [5.71, 4.23, 5.557], [5.738, 3.947, 8.822], [8.468, 6.504, 14.191], [0.157, 2.74, 14.935], [7.255, 1.521, 11.154], [8.128, 8.027, 13.771], [1.685, 7.072, 7.659], [0.053, 6.23, 5.92], [9.991, 10.393, 6.047], [1.025, 9.971, 6.273], [5.03, 5.227, 12.755], [6.66, 10.376, 8.509], [6.28, 5.552, 6.345], [3.852, 8.416, 7.313], [5.303, 1.534, 5.256], [3.381, 3.003, 6.104], [5.571, 2.79, 7.683], [1.128, 8.597, 5.444], [0.24, 0.148, 13.728], [5.718, 0.02, 5.704], [2.946, 6.941, 5.353], [9.812, 0.384, 17.841], [8.244, 9.134, 17.678], [6.408, 9.214, 22.05], [7.761, 2.955, 16.788], [3.068, 2.388, 14.772], [6.405, 3.967, 22.051], [8.165, 5.377, 20.222], [8.158, 3.641, 23.862], [8.158, 8.892, 23.863], [4.656, 5.081, 22.345], [2.185, 8.516, 19.341], [1.1, 0.425, 20.094], [9.715, 1.201, 19.693], [9.906, 9.215, 22.046], [1.164, 1.199, 23.81], [8.156, 10.33, 22.337], [1.123, 4.302, 18.543], [3.091, 1.26, 19.744], [8.244, 3.953, 18.436], [9.91, 1.24, 21.855], [4.658, 1.199, 23.809], [2.904, 3.968, 22.052], [2.992, 10.473, 13.869], [8.13, 0.516, 15.032], [4.658, 10.329, 22.337], [4.663, 0.027, 20.241], [1.155, 3.639, 23.87], [6.398, 4.818, 18.413], [10.0, 8.484, 18.838], [6.407, 6.491, 21.86], [2.906, 7.745, 23.441], [2.638, 3.218, 19.392], [2.906, 2.492, 23.437], [3.402, 0.448, 16.072], [9.907, 2.494, 23.438], [10.186, 3.038, 19.061], [1.112, 9.478, 17.987], [1.152, 8.892, 23.864], [1.157, 5.079, 22.344], [9.709, 6.702, 19.689], [0.933, 4.174, 12.408], [2.909, 1.245, 21.849], [8.174, 10.386, 20.196], [3.22, 6.982, 19.74], [4.653, 3.639, 23.865], [6.237, 6.555, 19.723], [6.591, 1.548, 15.987], [9.91, 3.964, 22.051], [8.15, 1.202, 23.807], [1.124, 5.721, 20.095], [1.163, 6.451, 23.813], [1.156, 10.331, 22.336], [9.806, 5.401, 18.139], [2.911, 6.495, 21.857], [2.905, 9.219, 22.055], [9.906, 6.491, 21.86], [8.159, 6.451, 23.815], [7.856, 2.388, 19.627], [6.425, 0.9, 19.66], [6.405, 1.241, 21.851], [4.658, 8.888, 23.863], [6.408, 7.743, 23.442], [6.714, 8.272, 16.539], [1.374, 0.026, 16.111], [9.907, 7.747, 23.439], [4.534, 5.181, 20.131], [4.818, 7.768, 20.484], [6.405, 2.494, 23.435], [8.159, 5.081, 22.342], [4.657, 6.448, 23.819], [6.957, 0.254, 17.775], [1.741, 3.264, 16.994], [5.853, 2.912, 14.448], [7.754, 7.657, 19.032], [7.23, 5.801, 15.004], [5.605, 4.848, 14.64], [4.459, 4.476, 16.375], [9.558, 4.323, 11.676], [10.122, 0.838, 15.458], [1.328, 8.297, 14.23], [0.306, 7.807, 15.546], [9.615, 9.01, 16.138], [4.35, 6.807, 15.67], [4.388, 1.641, 13.281], [7.178, 9.763, 13.429], [4.908, 7.159, 18.136], [4.788, 1.721, 16.811], [8.012, 0.333, 11.971], [2.741, 0.388, 18.039], [6.095, 8.791, 11.996], [1.584, 9.297, 11.955], [4.511, 3.963, 18.464], [5.598, 0.289, 14.429], [1.384, 7.724, 16.899], [1.729, 3.414, 15.271], [5.012, 2.35, 19.433]]}, "structure_after_r2SCAN": {"cell_angstrom": [10.5, 10.5, 29.0], "elements": "O Si O Si O O O O O O Si O Si O O O O Si O Si O O O Si O O Si O O O O Si Si Si O O Si O Si O O O O O O O Si Si Si O Si O Si Si O Si O O O O Si O Si Si O O O O O O Si O O Hf O O O O O O O Hf O O Hf O O Hf Hf Hf Hf O O O O O Hf O O O O O Hf O Hf Hf Hf O Hf O Hf Hf O O O Hf O Hf Hf O O O O Hf O O O O O O Hf O O Hf O O Hf O O Hf Hf O O O O O O Zr O Zr Zr O Ge O O Zr Zr O O O O O O Zr O O Ge O", "tags": "100011000101101101011011100110011111000111001110001001111000010000000100112112122211122211122211212112212121122112112112212212222112221121122211111111111111111111111111", "positions_angstrom": [[1.148, 3.05, 10.197], [8.499, 0.38, 6.353], [6.005, 5.307, 7.946], [9.253, 5.872, 6.888], [5.431, 4.116, 10.315], [8.237, 2.811, 11.119], [2.183, 1.842, 8.134], [8.112, 10.235, 7.797], [0.698, 2.908, 6.214], [6.176, 9.031, 9.29], [9.8, 2.844, 7.061], [9.778, 5.66, 10.327], [0.976, 1.741, 9.242], [5.594, 0.103, 7.327], [3.162, 2.561, 11.846], [4.097, 9.21, 16.372], [1.512, 9.627, 7.803], [6.308, 8.013, 10.578], [10.091, 1.973, 8.397], [9.277, 7.1, 9.778], [3.076, 4.986, 10.81], [7.318, 10.379, 5.341], [6.836, 1.119, 9.561], [2.161, 3.694, 11.364], [5.803, 1.712, 11.855], [7.854, 5.862, 6.056], [1.434, 7.113, 6.039], [2.109, 5.183, 15.021], [2.488, 8.554, 9.771], [1.994, 0.681, 5.774], [9.397, 4.352, 7.427], [3.17, 5.658, 16.168], [1.125, 9.263, 10.427], [1.462, 9.715, 13.478], [8.637, 5.37, 12.899], [5.216, 6.739, 10.466], [5.011, 2.874, 6.138], [5.503, 6.865, 5.838], [4.252, 7.87, 5.846], [7.82, 7.407, 10.422], [2.671, 5.568, 17.742], [0.905, 0.34, 10.012], [9.069, 6.907, 8.152], [4.816, 9.271, 5.13], [10.332, 8.325, 10.058], [9.774, 6.362, 15.026], [5.014, 7.915, 16.594], [2.5, 8.381, 8.195], [2.096, 2.129, 6.53], [8.59, 2.023, 6.331], [4.613, 5.405, 11.163], [5.71, 4.23, 5.557], [5.738, 3.947, 8.822], [8.41, 6.419, 14.14], [0.007, 2.731, 14.574], [7.243, 1.494, 11.152], [8.081, 7.931, 13.682], [1.685, 7.072, 7.659], [0.053, 6.23, 5.92], [9.991, 10.393, 6.047], [1.025, 9.971, 6.273], [4.958, 5.246, 12.707], [6.66, 10.376, 8.509], [6.28, 5.552, 6.345], [3.852, 8.416, 7.313], [5.303, 1.534, 5.256], [3.381, 3.003, 6.104], [5.571, 2.79, 7.683], [1.128, 8.597, 5.444], [0.116, 0.106, 13.646], [5.718, 0.02, 5.704], [2.946, 6.941, 5.353], [9.645, 0.362, 17.719], [8.112, 9.112, 17.586], [6.238, 9.156, 21.914], [7.669, 2.902, 16.659], [2.94, 2.436, 14.619], [6.235, 3.91, 21.916], [8.0, 5.328, 20.085], [7.988, 3.584, 23.727], [7.987, 8.835, 23.727], [4.485, 5.024, 22.209], [2.026, 8.48, 19.26], [0.934, 0.377, 19.945], [9.547, 1.175, 19.573], [9.736, 9.158, 21.911], [0.994, 1.141, 23.674], [7.986, 10.272, 22.201], [0.946, 4.268, 18.375], [2.936, 1.231, 19.63], [8.094, 3.92, 18.324], [9.739, 1.183, 21.72], [4.488, 1.141, 23.674], [2.734, 3.911, 21.916], [2.879, 10.464, 13.858], [8.041, 0.46, 14.971], [4.488, 10.271, 22.202], [4.498, -0.018, 20.105], [0.985, 3.581, 23.734], [6.247, 4.764, 18.267], [9.847, 8.451, 18.736], [6.237, 6.434, 21.724], [2.736, 7.687, 23.306], [2.477, 3.165, 19.154], [2.736, 2.434, 23.301], [3.26, 0.423, 15.997], [9.737, 2.437, 23.302], [10.028, 3.01, 18.962], [0.963, 9.451, 17.921], [0.982, 8.834, 23.728], [0.986, 5.022, 22.209], [9.546, 6.653, 19.563], [1.019, 4.2, 12.392], [2.739, 1.188, 21.714], [8.008, 10.336, 20.047], [3.052, 6.932, 19.625], [4.482, 3.582, 23.73], [6.08, 6.51, 19.588], [6.49, 1.489, 15.912], [9.74, 3.906, 21.915], [7.98, 1.144, 23.671], [0.952, 5.668, 19.95], [0.993, 6.394, 23.678], [0.985, 10.274, 22.201], [9.632, 5.373, 18.002], [2.741, 6.437, 21.722], [2.735, 9.162, 21.919], [9.736, 6.433, 21.724], [7.988, 6.393, 23.68], [7.692, 2.346, 19.498], [6.256, 0.863, 19.547], [6.235, 1.184, 21.715], [4.488, 8.831, 23.727], [6.238, 7.685, 23.306], [6.578, 8.274, 16.38], [1.214, 0.018, 16.025], [9.737, 7.69, 23.303], [4.378, 5.137, 19.988], [4.651, 7.715, 20.345], [6.235, 2.436, 23.299], [7.988, 5.023, 22.207], [4.487, 6.391, 23.684], [6.795, 0.228, 17.649], [1.353, 3.261, 16.738], [5.748, 2.894, 14.363], [7.597, 7.613, 18.896], [7.17, 5.73, 14.955], [5.514, 4.826, 14.588], [4.299, 4.433, 16.243], [9.603, 4.245, 11.688], [10.015, 0.879, 15.354], [1.215, 8.263, 14.164], [0.192, 7.776, 15.478], [9.48, 8.946, 16.051], [4.247, 6.772, 15.537], [4.349, 1.646, 13.234], [7.14, 9.694, 13.408], [4.778, 7.118, 17.992], [4.655, 1.712, 16.673], [7.96, 0.268, 11.939], [2.61, 0.35, 17.931], [6.034, 8.757, 11.96], [1.561, 9.289, 11.93], [4.365, 3.919, 18.33], [5.536, 0.256, 14.309], [1.278, 7.707, 16.819], [1.548, 3.445, 15.019], [4.844, 2.304, 19.309]]}, "run_times": ["melt and quench of 2 cells with the learned potential PET-MAD, 64 runs (168 atoms): 2,061 to 4,903 s each on 4 vCPUs (AMD EPYC, Intel Xeon).", "r²SCAN relaxation, 128 runs (168 atoms): 101 to 600 s each on 16 vCPUs (AMD EPYC, Intel Xeon).", "HSE06 single point, 4 runs (168 atoms): 434 to 776 s each on 16 vCPUs (AMD EPYC, Intel Xeon)."]}